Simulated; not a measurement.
{"formula": "ZnO", "space_group": "R3m", "property": "Raman spectrum", "method": {"name": "harmonic modes at Γ, from force constants, Born charges and Raman tensors by perturbation theory in r²SCAN, with Placzek's formula for a powder's areas at 532 nm and 300 K, off resonance", "program": "The DFT code, with our own scripts for the modes, their symmetries and their areas", "known_error": "In our tests on 40 insulators, half of 110 measured Raman lines were met within 1.4%, and nine in ten within 7%; the line of largest area was the one that is measured strongest in 8 of 10 crystals (whose spectra we took from memory), and no efficiency was set against a measured one."}, "notes": ["Strongest means of largest area. Widths aren't calculated, and a narrow line may stand taller.", "Only a few kinds of bond are examined in naming a mode's motion, so it may also stretch others.", "The remaining notes are on the crystal's structure and ground state.", "The gap of an oxide of Zn, Cd, In or tetravalent Sn in r²SCAN is often half the real one."], "caution": "Some of these results are doubtful; see the notes after them.", "structure": {"cell": {"a": 3.229, "c": 23.531}, "sites": [["Zn", "3a", 0, 0, 0], ["Zn", "3a", 0, 0, 0.2221], ["Zn", "3a", 0, 0, 0.4444], ["O", "3a", 0, 0, 0.0839], ["O", "3a", 0, 0, 0.3062], ["O", "3a", 0, 0, 0.5283]], "relaxed_in": "r²SCAN", "starting_structure": "a calculated one from the Open Quantum Materials Database"}, "values": {"lines_allowed_by_symmetry": 10, "strongest_line_cm-1": 82, "strongest_line_percent_of_area": 62, "strongest_line_efficiency_1e-9_per_cm_per_sr": 36, "total_efficiency_1e-9_per_cm_per_sr": 58, "lines": [{"frequency_cm-1": 79, "symmetry": "E", "area_percent_of_strongest": 23, "kinetic_energy_and_motion": "Zn 85%, O 15%"}, {"frequency_cm-1": 82, "symmetry": "E", "area_percent_of_strongest": 100, "kinetic_energy_and_motion": "Zn 85%, O 15%"}, {"frequency_cm-1": 227, "symmetry": "A1", "area_percent_of_strongest": 4, "kinetic_energy_and_motion": "Zn 93%"}, {"frequency_cm-1": 227, "symmetry": "A1", "area_percent_of_strongest": "<1", "kinetic_energy_and_motion": "Zn 93%"}, {"frequency_cm-1": 381, "symmetry": "A1", "area_percent_of_strongest": 9, "kinetic_energy_and_motion": "O 80%, Zn 20%; stretches Zn–O"}, {"frequency_cm-1": 395, "symmetry": "E", "area_percent_of_strongest": 3, "kinetic_energy_and_motion": "O 80%, Zn 20%; stretches Zn–O"}, {"frequency_cm-1": 420, "symmetry": "E", "area_percent_of_strongest": 10, "kinetic_energy_and_motion": "O 85%, Zn 15%; stretches Zn–O"}, {"frequency_cm-1": 422, "symmetry": "E", "area_percent_of_strongest": 11, "kinetic_energy_and_motion": "O 85%, Zn 15%; stretches Zn–O"}, {"frequency_cm-1": 550, "symmetry": "A1", "area_percent_of_strongest": "<1", "kinetic_energy_and_motion": "O 93%; stretches Zn–O"}, {"frequency_cm-1": 553, "symmetry": "A1", "area_percent_of_strongest": "<1", "kinetic_energy_and_motion": "O 93%; stretches Zn–O"}], "optical_modes_by_where_symmetry_allows_them": {"Raman and infrared": "5A1 + 5E"}, "mean_electronic_permittivity": 4.42}, "measured": ["Measured on ZnO (wurtzite, P63mc): electronic permittivity 3.73 (300 K, square of refractive index).", "Measured on ZnO (wurtzite, P63mc): electronic permittivity 3.75.", "Measured on ZnO (wurtzite, P63mc): electronic permittivity 3.7 (298 K)."], "ground_state": {"method": "r²SCAN", "program": "dft", "energy_above_hull_meV_per_atom": 0, "magnetic_order": "none"}, "notes_on_the_results": {"notes": ["For the three strongest lines, the sites with at least 15% of the kinetic energy are: Zn3 (55%) and Zn2 (23%) in the E line at 82 cm⁻¹; Zn1 (50%) and Zn2 (33%) in the E line at 79 cm⁻¹; O2 (54%) and O3 (28%) in the E line at 422 cm⁻¹. An element's sites are numbered in the structure's order.", "With a least direct gap of only 1.20 eV in r²SCAN, the Raman strengths are rough, and in our test a gap of 1.2 eV gave ZnO the wrong strongest line. They grow fast as a gap narrows, so any error in the gap shows in them, and a laser of 2.33 eV that is near the real gap, or above it, gives other strengths, by resonance.", "Polar modes are given at their transverse frequencies, with only the Raman area that is scattered within about 15 cm⁻¹ of those. Their longitudinal and oblique waves scatter at other frequencies, up to 564 cm⁻¹, and are left out of the lines, the total and the shares.", "A separate calculation of its harmonic spectrum, by frozen waves, found no imaginary mode at its own wavevectors."]}, "run_times": {"this_property": ["r²SCAN DFPT Γ-point phonons, permittivity and Born charges with their ground state (6 atoms, 432 k-points, 1,024-point k-mesh for the density and further k-points of its own for the field's response): 48 s on 16 vCPUs (AMD EPYC).", "r²SCAN DFPT Raman tensors and χ⁽²⁾ with their ground state (6 atoms, 7×7×7 k-mesh, 13×13×13 k-mesh for the density and further k-points of its own for the field's response): 3.6 min on 16 vCPUs (AMD EPYC).", "Together these used 71 vCPU-minutes."]}}